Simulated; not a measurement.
{"stack_from_the_bottom_up": "Cu(111) | about 7.5 C atoms per nm² | Cu(111)", "subject": "The electrical resistance and the adhesion of a join that holds foreign atoms, such as an etch, a precursor or the air leaves, as at the floor of a via in a chip's wiring.", "series": ["Conductors on both sides of about 7.5 C atoms per nm² (what changes is the conductor)", "Cu(111) | about 7.5 C atoms per nm² | another conductor (what changes is that conductor, and with it the match of the lattices)", "C between two crystals of Cu(111) (what changes is its amount)", "About 7.5 foreign atoms per nm² between two crystals of Cu(111) (what changes is their element)"], "method": {"structure": "Plane-wave PAW r²SCAN in our DFT code, at 0 K, with a smooth cutoff centred on 450 eV and no spin–orbit coupling. The slab has 123 atoms and 66 Å², with vacuum beyond it and a dipole correction. Its crystals share one plane lattice, at which each bulk was relaxed along the normal. Each lead's outer planes keep that bulk's spacing, and the upper ones move as one block. The rest was relaxed with 12 k-points in the plane and 0.2 eV of Gaussian smearing, without spin.", "search": "The learned potentials PET-MAD-XS and PET-MAD proposed forms, in 1,845 relaxations and short anneals. Those varied each crystal's translation and twin, the foreign atoms' places, and the number of each lead's atoms at its face (by whole formula units), which come from or go to its bulk. The first, independent searches ended 0.00, 0.02, 0.02 and 0.02 J/m² over PET-MAD's lowest, and others went on from their forms, so a lower one may well exist. r²SCAN relaxed 14 forms, and the lowest that kept both leads' crystals whole is given, whose start PET-MAD had put 0.04 J/m² over its own. The faces, their orientation and the repeat were chosen, and the foreign atoms were kept at the join and from forming a gas's molecules, so their loss wasn't tried.", "resistance": "Landauer transmission at zero bias between two semi-infinite perfect crystals, from plane-wave PAW DFT in our DFT code, in r²SCAN, PBEsol and LAK (the meta-GGA of Lebeda, Aschebrock and Kümmel), all on one structure. The junction's potential comes from a slab of 243 atoms, with about 15 Å or more of each crystal, k-points that span 38 Å or more, a Gaussian smearing of 0.1 eV and no search for lower electronic states. Each crystal's potential comes from a bulk run of its own. The plane waves fade out smoothly around 450 eV in r²SCAN, 390 eV in PBEsol and 570 eV in LAK. The conductance per area, G, is averaged over the electrons' energies at 300 K, with the atoms at rest, and is summed over 74 inequivalent k-points in r²SCAN, on a fixed mesh of 12×12. With G₁ and G₂ the perfect crystals' ballistic conductances, the specific resistance is 1/G − (1/G₁ + 1/G₂)/2, a formula that takes the arriving electrons' directions to be randomised. 1 fΩ m² is 10⁻¹⁵ Ω m².", "adhesion": "The work of separation is the least that was found for a cut at the join, with the foreign atoms free to take any place on either face, so a fast crack may need more. The leads' atoms only relax after each such move, though that can rebuild a face. None comes from or goes to the bulk on parting, so the faces keep any vacancies of the join. The potentials relaxed 694 partings, and r²SCAN their best 6. Those came from two independent searches, whose works agreed within 0.01 J/m². They tried other places for the foreign atoms only in cuts that ran among them or within about a plane of the nearest, though then from any depth, and only relaxed the other cuts. Each half keeps the stack's plane lattice, and was shaken and relaxed by r²SCAN, with no other search for reconstructions. The energies are single points with 28 k-points and 0.15 eV of smearing, extrapolated to none, each with a search for lower electronic states, which tries other magnetic orders in r²SCAN only. PBEsol and RPBE use r²SCAN's structures, scaled evenly to their own mean volume of the two leads."}, "checks_and_errors": {"resistance": "This method missed its lab check. On sharp joins of 27 pairs of elemental metals, the main method differed from the resistances measured in cold, mostly sputtered multilayers by a factor of 1.8 on average, with 16 too high, and several off by over threefold. A magnet counted by a quarter of the sum of its two spins' resistances. Without the 4 pairs that mix most in those samples the mean factor was 1.6. Where two pairs' measurements differ by over 75%, it ordered them rightly 83% of the time. Through a layer of h-BN it was many orders of magnitude under the one measurement, whose transferred sheet may not have been in clean contact. We found no usable measurement for a conducting liner, a residue or a compound's join. As a second code, SIESTA with TBtrans repeated 88 of our smaller junctions in PBEsol, on the same structures and by the same formula. Of those, 53 had a liner or residue, and 81 were drawn at random. It gave no result on 2 more. It hadn't finished 2 more. Our DFT code's whole resistance differed from SIESTA's by a median 1.9%, and by at most 17%.", "adhesion": "Works of adhesion missed our lab check, on 12 similar pairs, nearly all with Cu. Clean cells at 0 K differed from the measurements, most of which were made hot, by 99% of their size on average (10 too high).", "our_tests_of_these_stacks": "In 12 stacks, longer leads with refined k-points moved the resistance by under 4%, but by 9% through graphene. In eight, denser k-points moved the work by under 1%. The structure is far less sure. Nearly tied forms have differed twofold in resistance. In ten such joins a repeat of 1.6 to 2 times the area, with nearly the same amount, changed the resistance by a median 11% and by up to 33%. It changed the work by a median 11% and by up to 43%, except that the weakest join's doubled. Those changes include any misses of the searches. In 12 drawn at random, a search of twice the effort from another seed ended over 0.01 J/m² lower twice and higher twice, by up to 0.09 J/m² (about 4% of a typical work). ", "limits": "A join with foreign atoms is in the lowest form that was found with the conductors' faces free to rearrange, and not as a process would leave it. Leads of one conductor are aligned or twinned, so their clean join has no ordinary grain boundary and little or no resistance, whereas two conductors' has its own. The repeat is too small for wide islands. Semilocal functionals can make an oxide or a halide conduct too well."}, "layers_in_r²SCAN": {"lower Cu": {"crystal": "fcc", "surface_cells": 12, "principal_strains_in_the_plane_percent": [0.0, 0.0], "strain_along_the_normal_percent": 0.0}, "C": {"atoms": {"C": 5}, "atoms_per_nm2": 7.5, "range_of_their_heights_A": 1.31}, "upper Cu": {"crystal": "fcc", "surface_cells": 12, "principal_strains_in_the_plane_percent": [0.0, 0.0], "strain_along_the_normal_percent": 0.0, "least_angle_between_its_closest_rows_and_those_of_the_crystal_below_deg": 0, "orientation": "the lower lead's, turned by 180° about the normal"}, "the_conductor's_atoms_at_the_join_beyond_two_perfect_faces": -2}, "resistance": {"by_method": {"r²SCAN": {"specific_resistance_fOhm_m2": 0.567, "conductance_per_fOhm_m2": 0.6833, "perfect_crystal's_ballistic_conductance_per_fOhm_m2": 1.12, "percent_of_channels_reflected": 38.8, "change_in_the_resistance_on_every_other_k_point_percent": 2.3}, "PBEsol": {"specific_resistance_fOhm_m2": 0.557, "conductance_per_fOhm_m2": 0.6878, "perfect_crystal's_ballistic_conductance_per_fOhm_m2": 1.11, "percent_of_channels_reflected": 38.3, "change_in_the_resistance_on_every_other_k_point_percent": 2.4}, "LAK": {"specific_resistance_fOhm_m2": 0.581, "conductance_per_fOhm_m2": 0.6776, "perfect_crystal's_ballistic_conductance_per_fOhm_m2": 1.12, "percent_of_channels_reflected": 39.4, "change_in_the_resistance_on_every_other_k_point_percent": 1.7}}, "range_across_methods_as_percent_of_their_mean": 4.2, "what_it_adds_to_a_via_of_10_by_10_nm_in_r²SCAN_ohm": 5.67}, "adhesion": {"the weakest cut": {"work_of_separation_J_m2": {"r²SCAN": 2.4, "PBEsol": 2.69, "RPBE": 1.56}, "C_atoms_on_each_half": {"lower": 0, "upper": 5}, "outer_layers_of_each_relaxed_half_ending_at_its_face": {"lower": "12 Cu / 12 Cu / 12 Cu", "upper": "12 Cu / 10 Cu / 5 C"}, "work_functions_of_the_parted_faces_in_r²SCAN_eV": {"lower half": 4.85, "upper half": 5.0}}}, "other_low_forms": [{"upper_lead's_orientation": "turned by 180° about the normal from the given form's", "r²SCAN_energy_over_the_given_form_J_m2": 0.006, "r²SCAN_specific_resistance_fOhm_m2": 0.557}, {"upper_lead's_orientation": "turned by 180° about the normal from the given form's", "r²SCAN_energy_over_the_given_form_J_m2": 0.013, "r²SCAN_specific_resistance_fOhm_m2": 0.566}], "bonds_and_charges_in_r²SCAN": {"C": {"its_atoms": {"C": {"atoms": 5, "mean_bader_charge_e": -0.49}}, "their_neighbours": {"C-C": {"shortest_A": 1.37, "within_1.82_A": {"for_each_atom": 1.6, "mean_A": 1.41}}, "C-Cu": {"shortest_A": 1.9, "within_2.5_A": {"for_each_atom": 4.4, "mean_A": 2.15}}}, "the_leads'_atoms_within_its_range_of_heights": {"Cu": {"atoms": 10, "mean_bader_charge_e": 0.11}}, "the_leads'_atoms_that_it_touches_beyond_that_range": {"Cu": {"atoms": 10, "mean_bader_charge_e": 0.14}}}, "the leads' deeper relaxed planes": {"lower Cu": {"Cu": {"atoms": 24, "mean_bader_charge_e": 0.0}}, "upper Cu": {"Cu": {"atoms": 20, "mean_bader_charge_e": 0.0}}}, "net_bader_charge_e_per_nm2": {"C": -3.7}}, "notes": ["From the bottom up, the repeat's layers of atoms around the C are 12 Cu / 12 Cu / 10 Cu + 5 C (over 1.3 Å) / 12 Cu / 12 Cu, with 2.1, 2.1, 2.2 and 2.1 Å between their mean heights. Those foreign atoms have 4 bonds to each other. The plane there that the fewest bonds between the leads' atoms cross has 76% as many as in the lower crystal, counting a bond as fading from 2.6 to 2.91 Å."], "structure": {"about": "The relaxed slab. Its first 24 atoms and its next 24 are perfect crystal, which the lower and the upper lead continue.", "cell_A": [[8.7585, 0.0, 0.0], [-4.3793, 7.5851, 0.0], [0.0, 0.0, 32.0]], "atoms_A": [["Cu", -2.92, 5.057, 8.564], ["Cu", 1.46, 0.0, 8.564], ["Cu", 1.46, 2.528, 8.564], ["Cu", 1.46, 5.057, 8.564], ["Cu", 5.839, 0.0, 8.564], ["Cu", 5.839, 2.528, 8.564], ["Cu", -0.73, 3.793, 8.564], ["Cu", -0.73, 6.321, 8.564], ["Cu", 3.649, 1.264, 8.564], ["Cu", 3.649, 3.793, 8.564], ["Cu", 3.649, 6.321, 8.564], ["Cu", -0.73, 1.264, 8.564], ["Cu", -3.649, 6.321, 6.5], ["Cu", 0.73, 1.264, 6.5], ["Cu", 0.73, 3.793, 6.5], ["Cu", 0.73, 6.321, 6.5], ["Cu", 5.109, 1.264, 6.5], ["Cu", 5.109, 3.793, 6.5], ["Cu", -1.46, 5.057, 6.5], ["Cu", 2.92, 0.0, 6.5], ["Cu", 2.92, 2.528, 6.5], ["Cu", 2.92, 5.057, 6.5], ["Cu", 7.299, 0.0, 6.5], ["Cu", -1.46, 2.528, 6.5], ["Cu", 5.006, 3.717, 23.146], ["Cu", 5.006, 1.188, 23.146], ["Cu", 0.627, 6.245, 23.146], ["Cu", 0.627, 3.717, 23.146], ["Cu", 0.626, 1.188, 23.146], ["Cu", 5.006, 6.245, 23.146], ["Cu", 2.816, 4.981, 23.146], ["Cu", 2.816, 2.452, 23.146], ["Cu", -1.563, 7.509, 23.146], ["Cu", -1.563, 4.981, 23.146], ["Cu", 7.195, 2.452, 23.146], ["Cu", 2.816, 7.509, 23.146], ["Cu", 4.276, 4.981, 25.211], ["Cu", 4.276, 2.452, 25.211], ["Cu", -0.103, 7.509, 25.211], ["Cu", -0.103, 4.981, 25.211], ["Cu", -0.103, 2.452, 25.211], ["Cu", 4.276, 7.509, 25.211], ["Cu", 2.086, 6.245, 25.211], ["Cu", 2.086, 3.717, 25.211], ["Cu", 2.086, 1.188, 25.211], ["Cu", -2.293, 6.245, 25.211], ["Cu", 6.466, 3.717, 25.211], ["Cu", 6.466, 1.188, 25.211], ["Cu", -0.729, 1.268, 14.775], ["Cu", -0.746, 3.79, 14.769], ["Cu", -0.712, 6.266, 14.779], ["Cu", 3.725, 1.201, 14.666], ["Cu", 3.699, 3.759, 14.685], ["Cu", 3.652, 6.313, 14.81], ["Cu", 1.453, -0.001, 14.844], ["Cu", 1.436, 2.59, 14.655], ["Cu", 1.499, 5.062, 14.829], ["Cu", 5.837, 0.026, 14.723], ["Cu", 5.864, 2.514, 14.772], ["Cu", -2.905, 5.051, 14.793], ["Cu", -1.428, 2.527, 12.69], ["Cu", -1.454, 5.061, 12.689], ["Cu", -1.458, 7.564, 12.674], ["Cu", 2.937, 2.523, 12.636], ["Cu", 2.923, 5.057, 12.705], ["Cu", 7.321, -0.006, 12.696], ["Cu", 0.743, 1.259, 12.685], ["Cu", 0.733, 3.82, 12.681], ["Cu", 0.739, 6.326, 12.704], ["Cu", 5.136, 1.27, 12.657], ["Cu", 5.139, 3.789, 12.689], ["Cu", -3.641, 6.327, 12.747], ["Cu", -2.18, 3.79, 10.628], ["Cu", -2.195, 6.316, 10.626], ["Cu", 2.195, 1.258, 10.61], ["Cu", 2.196, 3.8, 10.615], ["Cu", 2.195, 6.321, 10.629], ["Cu", 6.584, 1.262, 10.622], ["Cu", 0.011, 2.529, 10.617], ["Cu", 0.004, 5.062, 10.623], ["Cu", 4.385, -0.001, 10.616], ["Cu", 4.39, 2.534, 10.607], ["Cu", 4.384, 5.06, 10.641], ["Cu", 0.01, -0.004, 10.627], ["Cu", 7.217, 0.026, 16.882], ["Cu", 5.012, 6.191, 16.956], ["Cu", -1.474, 7.377, 16.991], ["Cu", -1.489, 4.964, 16.906], ["Cu", 7.229, 2.454, 16.904], ["Cu", 5.026, 1.177, 16.861], ["Cu", 0.72, 6.228, 16.904], ["Cu", 0.606, 3.681, 16.88], ["Cu", 5.158, 3.692, 16.86], ["Cu", 6.464, 1.203, 18.983], ["Cu", 2.137, 6.242, 18.999], ["Cu", 2.061, 3.686, 19.095], ["Cu", 2.104, 1.14, 19.075], ["Cu", -2.255, 6.241, 19.032], ["Cu", 6.485, 3.727, 19.013], ["Cu", 4.259, 2.452, 18.924], ["Cu", -0.046, 7.497, 19.01], ["Cu", -0.088, 4.979, 19.002], ["Cu", -0.109, 2.464, 19.018], ["Cu", 4.293, 7.56, 19.061], ["Cu", 4.334, 5.056, 19.084], ["Cu", 5.734, 2.456, 21.05], ["Cu", 1.377, 7.512, 21.074], ["Cu", 1.364, 4.991, 21.08], ["Cu", 1.356, 2.443, 21.102], ["Cu", -3.013, 7.499, 21.112], ["Cu", 5.757, 4.98, 21.095], ["Cu", 3.567, 3.716, 21.096], ["Cu", 3.571, 1.193, 21.071], ["Cu", -0.816, 6.248, 21.09], ["Cu", -0.826, 3.72, 21.086], ["Cu", 7.918, 1.199, 21.096], ["Cu", 3.553, 6.254, 21.105], ["C", 2.399, 1.393, 16.093], ["C", 2.36, 2.7, 16.49], ["C", 3.214, 3.402, 17.401], ["C", 3.271, 4.826, 17.369], ["C", 2.632, 5.697, 16.471], ["Cu", 0.614, 1.134, 16.991]]}, "run_times": ["r²SCAN relaxation of a bulk crystal, in our DFT code (1 atoms): 5 s on 8 vCPUs (AMD EPYC).", "r²SCAN relaxation of the bulk crystals on their common plane lattice, in our DFT code (1 atoms): 6 s on 8 vCPUs (AMD EPYC).", "search for the stack's forms with the learned potentials PET-MAD-XS and PET-MAD, 7 runs (123 atoms): 1,415 to 2,425 s each on 16 vCPUs (AMD EPYC, Intel Xeon).", "r²SCAN relaxation of the stack, in our DFT code, 14 runs (121 to 124 atoms): 15 to 39 s each on one H200.", "r²SCAN single point of a strained bulk crystal, in our DFT code (1 atoms): 15 s on 8 vCPUs (AMD EPYC).", "r²SCAN single point, in our DFT code, 5 runs (60 to 123 atoms): 27 to 61 s each on one H200.", "search for the weakest cut with the learned potentials PET-MAD-XS and PET-MAD, 2 runs (123 atoms): 476 to 492 s each on 16 vCPUs (AMD EPYC, Intel Xeon).", "r²SCAN relaxation of one of the parted halves, in our DFT code, 2 runs (60 to 75 atoms): 64 to 145 s each on 16 vCPUs (AMD EPYC).", "r²SCAN relaxation of one of the parted halves, in our DFT code, 10 runs (48 to 75 atoms): 8 to 14 s each on one H200.", "PBEsol relaxation of a bulk crystal, in our DFT code (1 atoms): 5 s on 8 vCPUs (AMD EPYC).", "PBEsol single point, in our DFT code, 3 runs (60 to 123 atoms): 13 to 29 s each on one H200.", "RPBE relaxation of a bulk crystal, in our DFT code (1 atoms): 5 s on 8 vCPUs (AMD EPYC).", "RPBE single point, in our DFT code, 3 runs (60 to 123 atoms): 15 to 27 s each on one H200.", "r²SCAN transmission in our DFT code, 3 runs (243 atoms): 88 to 95 s each on one H200.", "PBEsol transmission in our DFT code (243 atoms): 85 s on one H200.", "LAK transmission in our DFT code (243 atoms): 122 s on one H200."]}